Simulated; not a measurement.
{"formula": "Hf8In2C3N3", "space_group": "P-3m1", "property": "Bader charges", "method": {"name": "r²SCAN, with Bader's analysis of the density", "program": "our DFT code", "known_error": "In our tests on over 100 crystals, our DFT code's and VASP's mean charges of an element differed by 0.01 e in the median, and by about 0.3 e at most, in perchlorates, where our DFT code's match a calculation with all the electrons."}, "notes": ["Sites are numbered by element in the order of the structure's list, and are given only where an element's atoms differ by 0.05 e or more.", "A Bader charge is not an oxidation state: in a salt it's usually smaller, and in an alloy it also counts how the atoms share the space.", "Our own script averages the atoms' charges, and gives any maximum of the density on a bond between two like atoms of a non-metal or metalloid to those atoms.", "Electrons between the atoms, as in an electride, count as an atom's unless the density has a maximum there.", "The values leave out spin–orbit coupling."], "values": {"mean_charges_e": {"Hf": 1.79, "In": -0.93, "C": -2.15, "N": -2.02}, "charges_of_unlike_sites_e": {"Hf1": 1.68, "Hf2": 1.46, "Hf3": 2.0, "Hf4": 2.04}, "mean_basin_volumes_Å3": {"Hf": 12.8, "In": 26.6, "C": 13.8, "N": 12.3}}, "structure": {"cell": {"a": 3.274, "c": 25.149}, "sites": [["Hf", "2c", 0, 0, 0.1544], ["Hf", "2c", 0, 0, 0.3499], ["Hf", "2d", "1/3", "2/3", 0.0512], ["Hf", "2d", "1/3", "2/3", 0.4474], ["In", "2d", "1/3", "2/3", 0.2532], ["C", "1a", 0, 0, 0], ["C", "2d", "1/3", "2/3", 0.891], ["N", "1b", 0, 0, 0.5], ["N", "2d", "1/3", "2/3", 0.6013]], "relaxed_in": "r²SCAN", "starting_structure": "a calculated one from the Open Quantum Materials Database"}, "ground_state": {"method": "r²SCAN", "program": "our DFT code", "energy_above_hull_meV_per_atom": 44, "magnetic_order": "none"}, "run_times": {"this_property": ["Our DFT code, r²SCAN single point with Bader charges (16 atoms, 450 k-points): 46 s on 16 vCPUs (Intel Xeon)."]}}